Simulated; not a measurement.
{"formula": "SiS2", "space_group": "P2_1/c", "property": "point defect", "of": {"defect": "Al on Si's site", "site": ["Si", "4e", 0.3653, 0.1295, 0.0009]}, "method": {"name": "HSE06 supercell at one k-point, with the atoms held where r²SCAN left them after a search in PBEsol, and corrected for its size", "program": "VASP 6.6.1, with our DFT code for the band gap and the permittivities, and pydefect 0.10.1 for the correction", "known_error": "Only two deep acceptors' levels were checked, which were 0.06 and 0.13 eV deeper than measured; it binds localised holes less deeply than our study in r²SCAN, by up to 2 eV in the widest gaps."}, "notes": ["Only the nearest neighbours are listed, so longer bonds may be left out.", "The remaining notes are on the crystal's structure and ground state.", "The gap in r²SCAN is typically 20 to 30% too narrow, by our tests."], "caution": "Some of these results are doubtful; see the notes after them.", "structure": {"cell": {"a": 7.39, "b": 7.52, "c": 15.081, "beta": 101.89}, "sites": [["Si", "4e", 0.0591, 0.1406, 0.3365], ["Si", "4e", 0.1966, 0.1294, 0.6645], ["Si", "4e", 0.3653, 0.1295, 0.0009], ["S", "4e", 0.0863, 0.611, 0.9036], ["S", "4e", 0.0894, 0.1276, 0.921], ["S", "4e", 0.2242, 0.6228, 0.2308], ["S", "4e", 0.2554, 0.1409, 0.2495], ["S", "4e", 0.4054, 0.1372, 0.5843], ["S", "4e", 0.4143, 0.6184, 0.5713]], "relaxed_in": "r²SCAN", "starting_structure": "a calculated one from the Materials Project"}, "values": {"host_band_gap_eV": 3.86, "stable_charges": [0, -1], "further_charges_may_be_stable": true, "transition_levels": [{"charges": "0/-1", "above_valence_band_eV": 0.65, "below_conduction_band_eV": 3.21}]}, "ground_state": {"method": "r²SCAN", "program": "our DFT code", "energy_above_hull_meV_per_atom": 18, "magnetic_order": "none"}, "notes_on_the_results": {"notes": ["Charges from +3 to −1 were calculated, in a supercell of 72 atoms whose images lie 10.5 Å apart. There, at one mean-value k-point, away from Γ, VASP relaxed 21 defect structures with PBEsol, and then, with r²SCAN, the best at each charge that the defect held. A relaxation stops, often at its first step in the second functional, once it is predicted to gain under 4 meV more in the first or 8 meV in the second, and that gain is counted. One that runs out of steps may have up to 50 meV left. The size correction (after Kumagai and Oba) uses a static permittivity of 5.5 to 6.4 by axis. Of three sites it is on the one that is lowest at a charge of −1, by 0.02 and 0.03 eV in PBEsol. Its other charges were started only there, and on another site its levels may differ.", "VASP then ran HSE06 on three of the defect's structures and on the perfect cell, with the atoms held. Those are the states that were stable in r²SCAN or might become so, and the hybrid hasn't tested any other charge. The valence-band top is the perfect cell's highest level, moved by r²SCAN's step from its k-point to the true top, and the gap of 3.9 eV is HSE06's by our DFT code.", "As the Fermi level rises through the gap, the defect's charge goes from 0 to −1. (0/−1) lies 0.65 eV above the valence-band top and 3.21 eV below the conduction-band bottom. No positive state was found to be stable in the gap (but no starting structure put a second hole into the first one's distortion).", "Counting from the valence-band top, the study from r²SCAN's energies, in the same gap, has (0/−1) at 1.11 eV. That study's energy at a charge of 0 isn't plain r²SCAN's, whose self-interaction tends to spread a carrier. The trapped hole's energy is taken from its orbital, as calculated in the same structure without that carrier.", "At a charge of −1, it has 4 S at 2.26 Å, where Si had 4 S at 2.14 Å. At a charge of 0, with one unpaired electron and 65% of the atoms' spin on one S, it has 4 S at 2.23 to 2.35 Å, where Si had 4 S at 2.14 Å.", "With self-interaction taken out, the study in r²SCAN traps a hole 1.11 eV from the valence-band top, at a charge of 0. Methods can differ by half an eV or more on such a carrier, even on one structure.", "HSE06 often makes so wide a gap too narrow, by a few tenths of an eV or, in the widest, by over 2 eV, so levels may lie further from one edge or both than is given, and one just inside the true gap may be missed.", "The remaining notes are on the crystal's structure and ground state.", "The crystal lies 18 meV per atom above another structure of this formula, one built by analogy with a form of GeS₂, in space group P2_1/c too, whose strongest bonds, judged by their lengths, form layers.", "Another structure of this formula, a measured one (COD 1010272) in space group Ibam, whose strongest bonds, judged by their lengths, form chains, lies 16 meV per atom below the crystal."]}, "run_times": {"this_property": ["Our DFT code, r²SCAN single point (36 atoms, 12 k-points): 10 s on 4 vCPUs (AMD EPYC).", "Our DFT code, HSE06 single point with band energies (36 atoms, 9 k-points, bands at 1 k-point): 1.7 min on 32 vCPUs (AMD EPYC).", "Our DFT code, r²SCAN single point with band energies (36 atoms, 24 k-points, bands at 4 k-points): 14 s on 16 vCPUs (AMD EPYC).", "Our DFT code, r²SCAN DFPT Γ-point phonons, permittivity and Born charges with their ground state (36 atoms, 12 k-points, further k-points of its own for the field's response): 2.0 min on 16 vCPUs (AMD EPYC).", "pydefect, finite-size charge corrections, 33 runs: 2 to 3 s each on 4 vCPUs (AMD EPYC), summing to 82 s.", "Its runs, timed or not, include those on the perfect crystal, and the semilocal search for the defect's structures."]}}